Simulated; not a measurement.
{"series": "Films of LiAg2Al (space group Fm-3m) with diffuse faces", "what_changes": "the face and the current's direction", "about": "These values are gathered from the members' own records, and the series may have further members that aren't given here. A pair of members is compared in the methods that have both. The methods disagree on it if two put it in opposite orders, each by more than any stated margin, and it's otherwise too close to tell if one is within that margin. Signs are counted likewise. A percentage is null where the mean size is within the margin. Agreement between methods doesn't show that they're right.", "quantities": [{"quantity": "the resistivity at 10 nm and 295 K, in µΩ cm", "methods_and_checks": ["Plane-wave PAW DFT, on perfect crystals, each at its functional's own 0 K lattice. Each film or square line is a flawless single crystal at 295 K, with the bulk's bands, and with walls that are assumed to scatter every electron diffusely. Grain boundaries, liners, surface states and confinement are left out, so the narrowest widths only show that model's limit. It's solved in the relaxation-time approximation, in which each state takes the transport time of the nearest patch of the Fermi surface in the bulk's full Boltzmann solution for scattering by phonons. A mean is over 192 evenly spread orientations, as for long grains in series. This model passed its lab check on elemental metals' films. With diffuse faces the main method differed from 16 measured rises in resistivity of thin single-crystal films, of 6 elemental metals and nearly all from one laboratory, by 39% on average (12 too low), where our limit for passing is 50%, and gave about half of the one magnet's. It differed from 12 less certain values by a factor of 1.5 on average. An earlier study of this model missed a stricter limit on more films. Lines are unchecked. No compound has a firm check. The indices count a conventional cell whose a, b and c are 6.29, 6.29 and 6.29 Å."], "members": [{"member": "(001), with the current along [110]", "r²SCAN": 9.13, "PBEsol": 9.01, "RPBE": 10.1, "r²SCAN with spin–orbit coupling": 9.21}, {"member": "(001), with the current at right angles to [110]", "r²SCAN": 9.13, "PBEsol": 9.01, "RPBE": 10.1, "r²SCAN with spin–orbit coupling": 9.21}, {"member": "(110), with the current along [1-10]", "r²SCAN": 8.21, "PBEsol": 7.99, "RPBE": 8.84, "r²SCAN with spin–orbit coupling": 8.37}, {"member": "(110), with the current at right angles to [1-10]", "r²SCAN": 8.18, "PBEsol": 8.04, "RPBE": 9.02, "r²SCAN with spin–orbit coupling": 8.28}, {"member": "(111), with the current along [10-1]", "r²SCAN": 9.26, "PBEsol": 9.04, "RPBE": 10.0, "r²SCAN with spin–orbit coupling": 9.38}, {"member": "(111), with the current at right angles to [10-1]", "r²SCAN": 9.26, "PBEsol": 9.04, "RPBE": 10.0, "r²SCAN with spin–orbit coupling": 9.38}], "agreement": {"margin": 0.09, "all methods": {"on_each_member's_sign": {"agree": 6, "disagree": 0}, "on_each_pair's_order": {"agree": 8, "disagree": 4, "too_close_to_tell": 3}}, "PBEsol against r²SCAN": {"on_each_member's_sign": {"agree": 6, "disagree": 0}, "on_each_pair's_order": {"agree": 8, "disagree": 0, "too_close_to_tell": 7}, "mean_difference": -0.173, "mean_absolute_difference_as_percent_of_the_mean_size": 2.0, "mean_absolute_difference_in_changes_between_members_as_percent_of_their_mean_size": 10.3}, "RPBE against r²SCAN": {"on_each_member's_sign": {"agree": 6, "disagree": 0}, "on_each_pair's_order": {"agree": 8, "disagree": 4, "too_close_to_tell": 3}, "mean_difference": 0.815, "mean_absolute_difference_as_percent_of_the_mean_size": 9.2, "mean_absolute_difference_in_changes_between_members_as_percent_of_their_mean_size": 29.1}, "r²SCAN with spin–orbit coupling against r²SCAN": {"on_each_member's_sign": {"agree": 6, "disagree": 0}, "on_each_pair's_order": {"agree": 12, "disagree": 0, "too_close_to_tell": 3}, "mean_difference": 0.11, "mean_absolute_difference_as_percent_of_the_mean_size": 1.2, "mean_absolute_difference_in_changes_between_members_as_percent_of_their_mean_size": 6.3}}}]}